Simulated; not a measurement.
{"material": "amorphous Al₉₅Hf₅ oxide", "nominal_atomic_percent": {"Al": 37.62, "Hf": 1.98, "O": 60.4}, "how_its_cells_were_made": "The learned potential PET-MAD-S 1.6 cooled 6 melts of about 101 atoms (starting temperature 3000 to 3400 K) at 66 to 76 K/ps, with its pressure corrected to DFT's, to 45% of their starting temperature, and then to 300 K in a few ps. VASP, in r²SCAN+rVV10 without spin, then relaxed each glass's atoms and volume at 0 K. Springs kept the hot anions from pairing. So fast a quench leaves more disorder than a real glass has, and the composition may really crystallise or unmix.", "cell": "Number 6 of 6. One cell's values scatter about the glass's.", "atoms_in_the_cell": {"Al": 38, "Hf": 2, "O": 61}, "structure": {"method": "A learned potential's quench, last relaxed in r²SCAN+rVV10 by our DFT code.", "cubic_cell_side_angstrom": 10.164, "positions_angstrom": {"Al": [[0.64, 6.55, 5.17], [2.19, 2.55, 8.74], [3.05, 4.59, 5.95], [5.95, 5.12, 5.06], [5.87, 8.36, 6.25], [6.34, 5.02, 0.07], [3.82, 6.49, 1.25], [9.1, 8.28, 7.38], [8.37, 9.46, 2.94], [1.6, 9.85, 7.88], [0.33, 9.67, 5.13], [7.94, 1.63, 5.3], [6.79, 3.39, 2.35], [6.74, 9.59, 0.54], [9.74, 0.28, 0.31], [1.2, 7.43, 9.52], [9.4, 1.2, 7.53], [8.84, 4.67, 5.17], [2.55, 4.16, 3.2], [4.62, 0.43, 8.81], [5.92, 8.03, 3.45], [4.12, 9.57, 1.18], [3.29, 7.52, 7.01], [8.45, 6.86, 10.05], [1.86, 4.31, 0.54], [7.71, 4.67, 7.9], [2.64, 1.02, 3.11], [8.51, 6.32, 2.55], [0.74, 4.85, 7.93], [1.67, 2.14, 5.73], [5.73, 7.44, 9.08], [3.45, 6.94, 4.22], [5.83, 0.73, 3.75], [3.63, 10.11, 5.7], [4.97, 2.44, 6.38], [4.35, 2.61, 1.18], [9.13, 3.2, 9.94], [6.89, 1.94, 8.58]], "Hf": [[9.94, 2.49, 2.84], [1.12, 8.27, 2.07]], "O": [[6.94, 4.6, 3.64], [4.82, 4.19, 6.16], [6.15, 1.83, 5.23], [5.74, 6.87, 4.92], [2.62, 9.71, 2.13], [1.42, 5.64, 9.43], [9.3, 4.39, 8.56], [7.16, 3.56, 9.28], [10.15, 5.27, 6.31], [7.9, 2.11, 7.13], [0.66, 9.05, 0.18], [10.04, 9.17, 3.47], [7.62, 7.81, 2.99], [9.22, 0.49, 5.84], [8.99, 1.51, 9.34], [4.94, 7.23, 7.5], [3.71, 5.18, 4.22], [2.14, 8.17, 8.17], [7.06, 6.0, 8.82], [3.21, 3.28, 10.05], [7.84, 0.81, 3.64], [4.02, 0.46, 4.04], [3.64, 8.28, 5.41], [1.83, 9.97, 6.1], [3.15, 2.59, 2.56], [4.32, 1.0, 0.47], [9.43, 5.87, 4.01], [1.87, 3.7, 4.87], [5.76, 2.0, 2.52], [5.58, 3.94, 1.17], [2.46, 7.47, 0.75], [0.79, 3.13, 9.83], [7.74, 5.63, 1.07], [2.27, 3.95, 7.51], [6.1, 9.31, 4.68], [6.5, 0.45, 9.34], [5.2, 2.08, 8.06], [4.39, 7.36, 2.71], [0.39, 1.14, 1.6], [7.15, 8.05, 10.03], [9.63, 7.22, 8.74], [0.79, 2.0, 7.28], [0.92, 3.97, 2.26], [2.37, 6.24, 6.17], [4.71, 8.87, 9.78], [8.46, 3.08, 1.54], [7.41, 8.35, 7.1], [2.96, 5.09, 1.72], [4.73, 9.79, 7.08], [7.41, 4.86, 6.19], [8.34, 9.89, 1.23], [2.71, 0.81, 8.63], [1.18, 1.27, 4.18], [9.71, 7.07, 1.38], [9.0, 2.99, 4.67], [5.73, 9.46, 2.08], [1.7, 7.11, 3.75], [10.13, 8.04, 5.91], [5.02, 6.23, 0.04], [9.98, 9.74, 8.05], [3.38, 1.8, 6.05]]}}, "density": {"method": "The volume that VASP's r²SCAN+rVV10 gave after the learned potential's quench.", "known_error": "It was 4% from the measured density (root mean square) in 45 oxide glasses and dense films.", "g_per_cm3": 3.73}, "thermal_conductivity": {"method": "Calculated by the harmonic theory of Allen and Feldman, in r²SCAN+rVV10 without spin, by our plane-wave PAW DFT code. That relaxed the cell's atoms again at its volume, to 0.003 eV/Å, and found its force constants by perturbation theory, at 500 eV and Γ. They were interpolated to 4×4×4 wavevectors, with the long-ranged forces of the Born charges. A mode's diffusivity sums its couplings to the others by the heat flux, and we gave that sum's delta function a Gaussian's standard deviation of 1.5 meV, which is four spacings of the lower half of the modes. The modes have Bose–Einstein statistics, and the structure is frozen at every temperature. Anharmonicity, the long free paths of sound waves, any electrons' heat and a film's interfaces are left out.", "known_error": "It usually reads low, and it failed its check on films. For about 55 bulk oxide glasses at room temperature, it gave a median 0.8 of the measured value, and 0.65 to 1.1 for eight in ten. About a quarter of those were measured as diffusivities, which we multiplied by our own heat capacities. For 19 oxide and nitride films the median was 0.8 too, but that range was 0.5 to 1.6, and it predicted the changes between one laboratory's films no better than assuming none. In–Zn and In–Ga–Zn oxides read 0.45 to 0.75, and no oxide of Hf or Zr could be checked. Other temperatures are nearly unchecked, and the cold values can be much lower still, as Si₃N₄'s was at 100 K.", "at_300_k_w_per_m_k": 1.59, "along_x_y_and_z_at_300_k_w_per_m_k": [1.6, 1.53, 1.63], "by_temperature_w_per_m_k": {"100 K": 0.562, "150 K": 0.924, "200 K": 1.21, "250 K": 1.43, "300 K": 1.59, "400 K": 1.79, "500 K": 1.91, "600 K": 1.98}}, "dielectric_response": {"method": "Perturbation theory in r²SCAN+rVV10 by our DFT code, on a shifted 2×2×2 mesh, with the ions' part from the harmonic modes at Γ. One soft mode can dominate that part in a cell.", "known_error": "These weren't themselves checked against measurements. In 356 oxide cells both constants were a median 2% above those of a method in VASP, whose static constant erred by about 25% against measured oxides. That one was 1.6 to 1.8 times too high for five of nine films with much La or Zr, and only 0.4 to 0.6 of the four highest measured constants, those of Nb₂O₅, SrTa₂O₆, LaLuO₃ and a bismuth borate.", "electronic_dielectric_constant": 2.98, "static_dielectric_constant": 16.0, "mean_born_charges_e": {"Al": 2.84, "Hf": 4.56, "O": -1.92}}, "run_times": ["r²SCAN+rVV10 relaxation, perturbation theory with a field and Allen–Feldman sums in our DFT code (101 atoms): 338 s on 16 vCPUs (AMD EPYC)."]}